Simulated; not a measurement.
{"formula": "Sc5IrAg4", "space_group": "P4/mmm", "property": "optical response and colour of a metal", "method": {"name": "r²SCAN", "program": "dft", "known_error": "In our tests on 21 metals, its reflectance near 633 nm missed the measured one by 4 percentage points in the median, but by 19 to 28 in copper, TiN and AuAl₂, and in an earlier test by 38 in VN."}, "notes": ["The spectrum is that of independent particles, without local fields or spin–orbit coupling. The free electrons' damping isn't calculated, but taken as 0.1 eV. The transitions between bands are smeared by 0.1 eV, and their lifetimes, which would smooth peaks and dips, are left out.", "A reflectance is a flat surface's at normal incidence, and the colour is that of its mirror reflection in daylight. They and ε are means over polarisations. The film is free-standing and has that mean ε, and the sunlight is AM1.5G. The sphere is far smaller than the wavelength, and a value for a range is a mean over photon energy. The dip is the lowest clear local minimum from 390 to 750 nm, and its place is only rough.", "r²SCAN puts the filled d bands of Ag too high, so any transitions from them begin too low, in a true metal by some tenths of an eV.", "The lowest plasmon is taken as the first energy at which ε₁ rises through zero with an ε₂ under 2, or under 5 if that zero is sharp. The strongest peak of energy loss can lie far higher. Over 8 eV ε₁ often grazes zero, so the plasmon can be many eV wide, and another zero could have counted. Its energy hasn't been tested against measurement."], "values": {"unscreened_plasma_energy_of_free_electrons_eV": 4.92, "least_unscreened_plasma_energy_over_polarisations_eV": 4.32, "polarisation_of_plasmon_and_onset": "across c", "lowest_plasmon_eV": 11.45, "interband_onset_eV": null, "reflectance_percent": {"450 nm": 35, "550 nm": 34, "633 nm": 47, "650 nm": 49}, "permittivity_at_633_nm": {"ε1": -2.7, "ε2": 7.0}, "dip_in_reflectance": {"wavelength_nm": 510, "reflectance_percent": 32}, "interband_ε2": {"0.5 eV": 46, "0.75 eV": 17, "1 eV": 10, "1.25 eV": 8.1, "1.5 eV": 7.7, "2 eV": 6.5, "3 eV": 7.9, "5 eV": 6.9}, "plasmonic_quality_−ε1/ε2_at_633_nm": 0.39, "colour_CIELAB": {"L*": 67, "a*": 10, "b*": 3, "C*": 10}, "sunlight_absorbed_by_an_opaque_piece_percent": 41, "daylight_through_a_10_nm_film_percent": 52, "width_of_hyperbolic_range_eV": 0.0, "absorption_of_a_small_sphere_in_water_um2_per_um3": {"400 to 700 nm": 26, "700 to 1350 nm": 9.7}, "mean_interband_ε2_from_800_to_2500_nm": 14}, "structure": {"cell": {"a": 3.329, "c": 17.315}, "sites": [["Sc", "1a", 0, 0, 0], ["Sc", "2g", 0, 0, 0.2048], ["Sc", "2g", 0, 0, 0.4109], ["Ir", "1d", 0.5, 0.5, 0.5], ["Ag", "2h", 0.5, 0.5, 0.1013], ["Ag", "2h", 0.5, 0.5, 0.3067]], "relaxed_in": "r²SCAN", "starting_structure": "a calculated one from the Alexandria database"}, "ground_state": {"method": "r²SCAN", "program": "dft", "energy_above_hull_meV_per_atom": 26, "magnetic_order": "none"}, "notes_on_the_results": {"notes": ["The free electrons' plasma energy is 4.92 eV (5.2 across c and 4.3 along c). The plasmon is given for light polarised across c, where the crystal conducts best. That polarisation's ε₁ first rises through zero at 2.15 eV, but with an ε₂ of 6.7 that is too damped to count as a plasmon. The lowest zero that is sharp, or has little loss, is the plasmon at 11.45 eV.", "Up to 8 eV, the mean ε₂ of the transitions between bands has local peaks of 9.5 at 4.5 eV and 9.4 at 6.5 eV. For light polarised across c, the ε₂ of the transitions between bands is already over 1 at 0.3 eV, the lowest energy that is looked at, so no onset is given. A clear window, in which it stays under 1 just above the plasmon, is looked for only where the plasmon lies under 5 eV.", "At 633 nm, depending on the polarisation, it reflects 44% across c and 51% along c, a contrast of 7 points.", "Between 0.5 and 5 eV, a small sphere of it in water absorbs with its most prominent peak at 2.05 eV, where its cross-section for each volume is 31 μm² per μm³ and ε is −2.7 + 6.4i for the polarisation that absorbs most. By 5 eV that cross-section has risen further, to 59. The sphere's plasmon needs ε₁ near −3.5 and a small ε₂.", "From 6.26 eV to 6.52 eV, ε₁ is negative for one polarisation and positive for another, and that is the widest of several such stretches. But to count as hyperbolic it has to be larger in size than ε₂ in both, and no such range is 0.05 eV wide. Within that stretch it comes nearest at 6.42 eV, where ε is −1.4 + 9.3i across c and 1.3 + 9.0i along c."]}, "run_times": {"this_property": ["r²SCAN single point with independent-particle optics (10 atoms, 324 k-points, 162-point k-mesh for the optics, 164 bands, k·p interpolation between the k-points): 85 s on 4 vCPUs (AMD EPYC)."]}}